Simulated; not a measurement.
{"formula": "ZrNb2As", "space_group": "Cmcm", "property": "orbital make-up of the electronic states", "method": {"name": "r²SCAN, with Löwdin's projections of the states", "program": "our DFT code", "known_error": "In our tests on 61 crystals, our DFT code and VASP agreed within 0.05 eV on a centre and 1 point on a share nine times in ten, but another choice of orbitals often changes a share by 10 to 60% of itself, and typically moves a centre by 0.1 eV, or by 0.3 for an early metal's d and 0.7 for a metal's p."}, "notes": ["Our DFT code projects the states on free atoms' orbitals, made orthogonal by Löwdin's method, and our own script averages over energy, so counts and shares are approximate.", "A shell's centre is the mean energy of the middle 80% of its filled states, over all its element's atoms, and its marks are the means around their 10% and 90% points. Its count includes its share of the bonds, so a formally empty shell has one too.", "Energies are from the Fermi level, and states are counted down to −17 eV. A shell may have gaps between its marks, so its centre is a mean and needn't be a level. Weight in a distant band can pull a mark far out, and the centre too.", "Densities of states are of both spins, and are converged to about 5%, except beside narrow peaks and in dips. Those at the Fermi level are averaged over about 0.1 eV, so beside a steep edge they take in its tail.", "The rest of the states lies in shells that aren't named, such as most elements' outer s, or in no orbital, as between the atoms. Most metals' empty p shells aren't projected on, so their neighbours' counts and shares take in part of that weight."], "structure": {"cell": {"a": 3.583, "b": 10.097, "c": 8.241}, "sites": [["Zr", "4c", 0, 0.0385, 0.25], ["Nb", "8f", 0, 0.3522, 0.052], ["As", "4c", 0, 0.7529, 0.25]], "relaxed_in": "r²SCAN", "starting_structure": "a calculated one from the Alexandria database"}, "values": {"filled_shells": {"Zr 4d": {"electrons_per_atom": 3.0, "centre_eV": -1.74, "lower_mark_eV": -4.9, "upper_mark_eV": -0.5}, "Nb 4d": {"electrons_per_atom": 4.3, "centre_eV": -1.95, "lower_mark_eV": -5.2, "upper_mark_eV": -0.5}, "As 4s": {"electrons_per_atom": 1.4, "centre_eV": -12.24, "lower_mark_eV": -12.7, "upper_mark_eV": -9.6}, "As 4p": {"electrons_per_atom": 3.6, "centre_eV": -4.51, "lower_mark_eV": -5.7, "upper_mark_eV": -2.1}}, "states_at_the_fermi_level_per_eV_per_atom": 0.44, "mean_states_per_eV_per_atom_in_ranges_from_the_fermi_level": {"−1.5 to 0 eV": 1.04, "−0.3 to 0 eV": 0.53, "0 to 0.3 eV": 0.35, "0 to 1.5 eV": 0.57}, "shares_at_the_fermi_level_percent": {"Nb 4d": 66, "Zr 4d": 24, "As 4p": 3, "the rest": 7}, "states_at_the_fermi_level_per_eV_per_atom_of_its_element": {"Zr 4d": 0.42, "Nb 4d": 0.58, "As 4s": 0.007, "As 4p": 0.044}}, "ground_state": {"method": "r²SCAN", "program": "our DFT code", "energy_above_hull_meV_per_atom": 82, "magnetic_order": "none"}, "repeats": [{"of": "the analysis of the shells", "report": ["Our own script projected VASP's r²SCAN states of our DFT code's structure on free atoms' orbitals, made orthogonal by Löwdin's method, so counts and shares are approximate.", "Filled states per atom, of the shells that this analysis covers, with their centre, and in brackets their mean energies around the 10% and the 90% mark: Zr 4d, 3.0 electrons at −1.74 eV (−4.87 to −0.47); Nb 4d, 4.3 electrons at −1.94 eV (−5.13 to −0.52); As 4s, 1.4 electrons at −12.25 eV (−12.67 to −9.81); As 4p, 3.6 electrons at −4.51 eV (−5.72 to −2.12).", "Energies are from the Fermi level, and states are counted down to −17 eV. A shell may have gaps between its marks, and a little weight in a distant band can pull either one far out."]}, {"of": "the analysis of the Fermi level", "report": ["Our own script projected VASP's r²SCAN states of our DFT code's structure on free atoms' orbitals, made orthogonal by Löwdin's method, so counts and shares are approximate.", "States at the Fermi level, per eV and per atom of each element: Zr 4d 0.433, Nb 4d 0.592, As 4s 0.007 and As 4p 0.045. So the states there are 24% Zr 4d, 66% Nb 4d, 3% As 4p and 6% in other orbitals.", "All the states, of both spins, per eV and atom: 0.446 at the Fermi level. Below it they average 0.529 over 0.3 eV and 1.041 over 1.5 eV, and above it 0.354 and 0.567.", "Within 1.5 eV of the Fermi level, and averaged over about 0.1 eV, that density is highest (1.63) at −1.30 eV, and stays above half of that from −2.48 to −0.48 eV, which reaches beyond those 1.5 eV. It is lowest (0.30) at +0.25 eV."]}], "notes_on_the_results": {"notes": ["Within 1.5 eV of the Fermi level the density of states, per eV and atom and averaged over about 0.1 eV, is highest (1.63) at −1.30 eV. It stays above half of that from −2.48 to −0.48 eV, which reaches beyond those 1.5 eV. Within 1.5 eV of the Fermi level it is lowest (0.30) at +0.25 eV."]}, "run_times": {"this_property": ["Our DFT code, r²SCAN single point with density of states (8 atoms, 605 k-points, 2,888-point k-mesh for the density of states): 62 s on 16 vCPUs (Intel Xeon)."]}}